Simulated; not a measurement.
{"formula": "Sn4As3P", "space_group": "P4/mmm", "property": "Bader charges", "method": {"name": "r²SCAN, with Bader's analysis of the density", "program": "our DFT code", "known_error": "In our tests on over 100 crystals, our DFT code's and VASP's mean charges of an element differed by 0.01 e in the median, and by about 0.3 e at most, in perchlorates, where our DFT code's match a calculation with all the electrons."}, "notes": ["Sites are numbered by element in the order of the structure's list, and are given only where an element's atoms differ by 0.05 e or more.", "A Bader charge is not an oxidation state: in a salt it's usually smaller, and in an alloy it also counts how the atoms share the space.", "Our own script averages the atoms' charges, and gives any maximum of the density on a bond between two like atoms of a non-metal or metalloid to those atoms.", "Electrons between the atoms, as in an electride, count as an atom's unless the density has a maximum there.", "The values leave out spin–orbit coupling."], "structure": {"cell": {"a": 4.034, "c": 11.42}, "sites": [["Sn", "1a", 0, 0, 0], ["Sn", "1b", 0, 0, 0.5], ["Sn", "2h", 0.5, 0.5, 0.2563], ["As", "1c", 0.5, 0.5, 0], ["As", "2g", 0, 0, 0.2513], ["P", "1d", 0.5, 0.5, 0.5]], "relaxed_in": "r²SCAN", "starting_structure": "a calculated one from the Alexandria database"}, "values": {"mean_charges_e": {"Sn": 0.79, "As": -0.74, "P": -0.92}, "charges_of_unlike_sites_e": {"Sn1": 0.75, "Sn2": 0.84, "Sn3": 0.78}, "mean_basin_volumes_Å3": {"Sn": 21.3, "As": 25.3, "P": 24.5}}, "ground_state": {"method": "r²SCAN", "program": "our DFT code", "energy_above_hull_meV_per_atom": 37, "magnetic_order": "none"}, "run_times": {"this_property": ["Our DFT code, r²SCAN single point with Bader charges (8 atoms, 432 k-points): 17 s on 4 vCPUs (AMD EPYC)."]}}